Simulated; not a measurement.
{"formula": "Cu3VTe4", "space_group": "P-43m", "property": "a calculation that gave no result", "of": {"calculation": "a core-hole calculation", "settings": {"element": "Te", "functional": "hse06"}}, "method": {"name": "a core-hole calculation in HSE06, for the crystal as relaxed in r²SCAN+rVV10", "program": "dft"}, "notes": ["The remaining notes are on the crystal's structure and ground state.", "r²SCAN+rVV10 puts Cu's and Ag's filled d levels too high, so such a compound's gap is typically 0.6 to 1.1 eV too narrow, and can close."], "structure": {"cell": {"a": 5.846}, "sites": [["Cu", "3c", 0, 0.5, 0.5], ["V", "1b", 0.5, 0.5, 0.5], ["Te", "4e", 0.2467, 0.2467, 0.2467]], "relaxed_in": "r²SCAN+rVV10", "starting_structure": "a calculated one from the Materials Project"}, "ground_state": {"method": "r²SCAN+rVV10", "program": "dft", "energy_above_hull_meV_per_atom": 0, "magnetic_order": "none"}, "notes_on_the_results": {"notes": ["The DFT code gave no binding energy, since with the hole the supercell's moments or occupations changed by more than it allows for a hole."]}, "run_times": {"this_calculation": ["HSE06 single point (8 atoms, 32 k-points): 14 s on 16 vCPUs (AMD EPYC).", "r²SCAN DFPT permittivity and Born charges with their ground state (8 atoms, 256 k-points, further k-points of its own for the field's response): 20 s on 16 vCPUs (AMD EPYC).", "pydefect, image-charge correction: 2 s on 4 vCPUs (AMD EPYC).", "HSE06 ΔSCF core-level binding energy from a ground state and a spin-polarised core-hole run, with its final state rejected (32 atoms, 2×2×2 k-mesh): 64 min on 16 vCPUs (AMD EPYC).", "Together these used 17 vCPU-hours."]}}